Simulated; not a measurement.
{"formula": "Ba3InS4Cl", "space_group": "I4/mcm", "property": "relaxed structure and ground state", "method": {"name": "RPBE", "program": "dft", "in_general": "The crystal is relaxed with density functional theory in a plane-wave PAW code, using RPBE, a GGA functional, with spin. DFT starts from a learned potential's guess (PET-MAD or PET-OMat) where that lies near the starting structure, and from the starting structure too where the guess goes far. A few collinear magnetic orders are tried wherever a moment survives, and the relaxation keeps the starting symmetry unless such an order lowers it. All this is at 0 K, for perfectly ordered crystals, without zero-point energy, spin–orbit coupling, a Hubbard U or long-range dispersion forces."}, "values": {"volume_Å3_per_atom": 30.33, "density_g_per_cm3": 4.2, "formation_energy_eV_per_atom": -1.73, "band_gap_eV": 2.92, "least_direct_gap_eV": 2.94, "magnetic_order": "none"}, "structure": {"cell": {"a": 8.614, "c": 14.714}, "sites": [["Ba", "4a", 0, 0, 0.25], ["Ba", "8h", 0.1567, 0.6567, 0], ["In", "4b", 0, 0.5, 0.25], ["S", "16l", 0.1559, 0.6559, 0.3586], ["Cl", "4c", 0, 0, 0]], "relaxed_in": "RPBE", "starting_structure": "a measured one from the Crystallography Open Database", "before_relaxation": {"space_group": "I4/mcm", "cell": {"a": 8.361, "c": 14.381}, "sites": [["Ba", "4a", 0, 0, 0.25], ["Ba", "8h", 0.1543, 0.6543, 0], ["In", "4b", 0, 0.5, 0.25], ["S", "16l", 0.1579, 0.6579, 0.3578], ["Cl", "4c", 0, 0, 0]]}}, "measured": ["Measured at an unlisted temperature: a = 8.361 Å and c = 14.381 Å (Pan et al., Journal of Solid State Chemistry, 2014; COD 1562238). The relaxed volume is 8.6% larger. In the measured cell, the relaxed fractional coordinates put every atom within 0.03 Å of its measured place."], "notes_on_the_results": {"notes": ["Relaxed Ba₃InS₄Cl: space group I4/mcm, 18 atoms in the primitive cell, 30.33 Å³ per atom, 4.20 g/cm³", "Neighbours: Ba1 has 8 S at 3.63 Å and 2 Cl at 3.68 Å. Ba2 has 6 S (2 at 3.09 and 4 at 3.40 Å) and 2 Cl at 3.25 Å. In has 4 S at 2.48 Å [InS₄ tetrahedron, angles 100 to 114°]. S has 1 In at 2.48 Å and 5 Ba (1 at 3.09, 2 at 3.40 and 2 at 3.63 Å). Cl has 6 Ba (4 at 3.25 and 2 at 3.68 Å). The shortest Ba–Ba distance is 3.82 Å.", "Formation energy: −1.730 eV per atom, from bcc Ba (space group Im-3m), tetragonal In (space group I4/mmm), orthorhombic S₈ (space group Fddd) and Cl₂ molecules.", "Magnetism: no moments survive from a start with parallel spins.", "Band gap (RPBE): 2.92 eV, indirect, from the zone-boundary point k = (0.5, 0.5, 0) to the zone-boundary point k = (0, 0, 1). The least direct gap is 2.94 eV, at the zone-boundary point k = (0, 0, 1). Here k is in the reciprocal axes of the conventional cell."]}, "run_times": {"this_calculation": ["RPBE single point, 2 runs (18 atoms): 12 s (16 k-points, spin-polarised) and 14 s (75 k-points) on 4 vCPUs (AMD EPYC).", "RPBE relaxation (18 atoms, 16 k-points, 5 steps): 13 s on 4 vCPUs (AMD EPYC).", "RPBE single point with band energies, 3 runs (18 atoms, 16 k-points): from 11 s (bands at 11 k-points) to 32 s (bands at 37 k-points) on 4 vCPUs (AMD EPYC), summing to 64 s.", "Together these used 6.9 vCPU-minutes."]}}